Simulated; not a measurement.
{"formula": "Ba2BiZrO6", "space_group": "P-1", "property": "relaxed structure and formation energy", "method": {"name": "r²SCAN", "program": "dft", "known_error": "On oxides and halides in our tests, it missed measured formation enthalpies by 0.07 eV per atom and volumes by 1% on average. Its competing phases and elements may have used any of our builds. Put on one zero, their energies agreed within 0.13 meV per atom in nine of ten, but about one magnetic run in fifty ended in another state."}, "notes": ["A learned potential took the relaxation's first steps, and DFT finished it. No distortion of lower symmetry was looked for, except any that an order of spins or orbitals brings, so the crystal may be unstable against one.", "The values with spin–orbit coupling rest on a further run, with no atom moved. All the others leave it out. In our tests on four compounds of Pb, formation energies lay 0.12 eV per atom below measured enthalpies on average without the coupling, and 0.03 below with it.", "The hull is built from a list of measured and predicted phases of these elements, in the same method. Most of those were relaxed by a learned potential and then loosely by DFT, which in a few left the potential's cell as it was.", "In our tests the cohesive energies of 22 transition metals missed by 0.4 eV per atom on average, and a compound carries its elements' errors in proportion.", "Without spin–orbit coupling, which lowers free atoms of Tl, Pb, Bi and Po, the cohesive energy is too high.", "The states at the Fermi level are averaged over about 0.1 eV.", "A label such as O1 counts that element's sites, in the structure's order.", "Our list of phases has no other structure of this formula, so none was compared."], "caution": "Some of these results are doubtful; see the notes after them.", "values": {"formation_energy_eV_per_atom": -2.74, "energy_above_hull_meV_per_atom": 56, "cohesive_energy_eV_per_atom": 5.65, "band_gap_eV": 0.0, "states_at_fermi_level_per_eV_per_atom": 0.25, "unenhanced_sommerfeld_coefficient_mJ_per_K2_per_mol_of_atoms": 0.59, "density_g_per_cm3": 7.08, "volume_Å3_per_atom": 15.74, "magnetic_order": "none", "formation_energy_with_spin_orbit_eV_per_atom": -2.69, "band_gap_with_spin_orbit_eV": 0.0, "states_at_fermi_level_with_spin_orbit_per_eV_per_atom": 0.25, "dimensions_of_bonding": 3, "is_polar": false, "nearest_neighbours_Å": {"Zr–O": 2.09, "Bi–O": 2.23, "Ba–O": 2.75}, "neighbours": {"Ba": "12 O at 2.75 to 3.34 Å [BaO₁₂ cuboctahedron]", "Bi": "6 O at 2.23 Å [BiO₆ octahedron]", "Zr": "6 O at 2.09 Å [ZrO₆ octahedron]", "O1": "1 Zr at 2.09 Å, 1 Bi at 2.23 Å (Zr–O–Bi 163°) and 4 Ba (2 at 2.81 to 2.82 and 2 at 3.26 to 3.28 Å)", "O2": "1 Zr at 2.09 Å, 1 Bi at 2.23 Å (Zr–O–Bi 172°) and 4 Ba (2 at 2.91, 1 at 3.13 and 1 at 3.14 Å)", "O3": "1 Zr at 2.09 Å, 1 Bi at 2.23 Å (Zr–O–Bi 162°) and 4 Ba at 2.75 to 3.34 Å"}, "shortest_distances_of_other_pairs_Å": {"Ba–Zr": 3.7, "Ba–Bi": 3.7}, "lowest_mixture_of_other_formulas": [{"formula": "BaBiO3", "space_group": "C2/m", "share_of_atoms": 0.5, "formation_energy_eV_per_atom": -1.995, "structure_is_from": "the Materials Project"}, {"formula": "BaZrO3", "space_group": "Pm-3m", "share_of_atoms": 0.5, "formation_energy_eV_per_atom": -3.596, "structure_is_from": "the Materials Project"}], "energy_above_that_mixture_meV_per_atom": 56}, "structure": {"cell": {"a": 6.039, "b": 6.042, "c": 6.06, "alpha": 60.22, "beta": 60.16, "gamma": 89.91}, "sites": [["Ba", "2i", 0.2479, 0.7476, 0.5011], ["Bi", "1a", 0, 0, 0], ["Zr", "1e", 0.5, 0.5, 0], ["O", "2i", 0.2211, 0.2959, 0.999], ["O", "2i", 0.2416, 0.2749, 0.4841], ["O", "2i", 0.3097, 0.7935, 0.9705]], "relaxed_in": "r²SCAN", "before_relaxation": {"source": "a calculated one from the Alexandria database", "space_group": "P-1", "cell": {"a": 6.116, "b": 6.122, "c": 6.131, "alpha": 60.19, "beta": 60.13, "gamma": 89.87}, "sites": [["Ba", "2i", 0.2467, 0.7461, 0.5021], ["Bi", "1a", 0, 0, 0], ["Zr", "1e", 0.5, 0.5, 0], ["O", "2i", 0.2195, 0.2976, 0.9995], ["O", "2i", 0.2373, 0.2804, 0.484], ["O", "2i", 0.3155, 0.7988, 0.9617]]}}, "notes_on_the_results": {"notes": ["Through its 12 O, Ba shares faces with 6 Ba, 4 Bi and 4 Zr, and corners with 12 Ba. Through its 6 O, Bi shares faces with 8 Ba, and corners with 6 Zr. Through its 6 O, Zr shares faces with 8 Ba, and corners with 6 Bi.", "The formation energy is relative to bcc Ba, rhombohedral Bi, ω-Zr (lower in r²SCAN than its usual form) and O₂ molecules.", "No lower state came from starting with parallel spins.", "By the formula's charges, its Bi has a partly filled s shell, so in the real crystal those ions may split into two valences and open a gap. In our tests BaBiO₃, SrBiO₃ and BiO₂ were metals with one Bi site, but had gaps in lower forms with two."]}, "run_times": {"relaxation_and_ground_state": ["The learned potential PET-MAD, first guess at the structure, which DFT may not use (10 atoms): 14 s on 4 vCPUs (AMD EPYC).", "r²SCAN single point, 2 runs (10 atoms): 13 s (5×5×5 k-mesh, light settings) and 22 s (4×4×4 k-mesh, spin-polarised) on 4 vCPUs (AMD EPYC).", "r²SCAN single point, 3 runs (10 atoms): from 9 s (5×5×5 k-mesh, spin-polarised, light settings) to 19 s (8×8×8 k-mesh) on 16 vCPUs (AMD EPYC), summing to 38 s.", "r²SCAN relaxation (10 atoms, 6×6×6 k-mesh, 9 steps): 38 s on 16 vCPUs (AMD EPYC).", "r²SCAN single point with band energies (10 atoms, 7×7×7 k-mesh, bands at 722 k-points): 21 s on 16 vCPUs (AMD EPYC).", "r²SCAN single point with density of states (10 atoms, 5×5×5 k-mesh, 10×10×10 k-mesh for the density of states): 12 s on 16 vCPUs (AMD EPYC).", "r²SCAN+SOC single point with density of states (10 atoms, 5×5×5 k-mesh, 10×10×10 k-mesh for the density of states): 52 s on 16 vCPUs (AMD EPYC).", "Together these used 46 vCPU-minutes."]}}